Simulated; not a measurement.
{"formula": "Sc2Co2Si", "space_group": "Immm", "property": "electric field gradients and quadrupole couplings", "method": {"name": "r²SCAN", "program": "dft", "known_error": "In our tests on 74 crystals, none a known magnet or with a U, 83 quadrupole couplings lay typically 10% from the measured ones, but small ones can be far off, and in four salts with nearly degenerate d orbitals Fe's Mössbauer splittings were mostly 1.6 to 3 times too large."}, "notes": ["The gradients are for atoms at rest. Vzz is the tensor's principal value of largest size. A coupling is the size of eQVzz/h, for the isotope's tabulated quadrupole moment Q (Stone, IAEA, INDC(NDS)-0833, 2021).", "The gradients are those of the magnetic state, whose order, uneven filling of the orbitals or slight distortion can give a site a gradient or an asymmetry that the structure's symmetry forbids. Where it makes a site's atoms differ, the largest is given. An NQR line leaves out the hyperfine field of that order, which would split it.", "The remaining notes are on the crystal's structure and ground state.", "r²SCAN puts the magnetic metals Cr, Fe and Co too low in energy beside many of their compounds, so one that has been made can seem unstable, most of all where that element is among its competing phases.", "r²SCAN can give a metal moments that are too large, or that the real one lacks, and can choose the wrong order."], "caution": "Some of these results are doubtful; see the notes after them.", "structure": {"cell": {"a": 3.874, "b": 4.984, "c": 7.913}, "sites": [["Sc", "4i", 0, 0, 0.2967], ["Co", "4g", 0, 0.2741, 0], ["Si", "2b", 0, 0.5, 0.5]], "relaxed_in": "r²SCAN", "starting_structure": "a calculated one from the Alexandria database"}, "values": {"sites": {"Sc": {"Vzz_1e21_V_per_m2": -2.94, "asymmetry": 0.71, "Vzz_axis": "along c", "isotope": "45Sc", "quadrupole_coupling_size_MHz": 15.6, "highest_NQR_line_MHz": 3.17}, "Co": {"Vzz_1e21_V_per_m2": 0.5, "asymmetry": 0.89, "isotope": "59Co", "quadrupole_coupling_size_MHz": 5.06, "highest_NQR_line_MHz": 0.991}, "Si": {"Vzz_1e21_V_per_m2": 3.63, "asymmetry": 0.9}}}, "ground_state": {"method": "r²SCAN", "program": "dft", "energy_above_hull_meV_per_atom": 84, "magnetic_order": "ferromagnetic"}, "notes_on_the_results": {"notes": ["At Co and Si, a coarser mesh of k-points may change the gradient by up to a quarter, or by 0.04 × 10²¹ V/m² where it is small.", "Where the asymmetry is near 1, Vzz's sign and axis say little."]}, "run_times": {"this_property": ["r²SCAN single point with electric field gradients, 2 runs (5 atoms, spin-polarised): 32 s (2,560 k-points) and 73 s (6,272 k-points) on 16 vCPUs (AMD EPYC)."]}}